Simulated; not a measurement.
{"formula": "Bi2O3", "space_group": "P-42_1c", "property": "Seebeck coefficient against doping and temperature", "of": {"carriers": "electrons"}, "method": {"name": "Boltzmann equation at a constant relaxation time, on HSE06's bands with spin–orbit coupling, as our own script fitted them to its levels and r²SCAN's", "program": "The DFT code and BoltzTraP2 26.3.1"}, "notes": ["BoltzTraP2 interpolated the bands from 92 k-points that symmetry leaves distinct, and misses further points near the edges by about 2 meV.", "Each mass is that of one parabolic band with as many electrons and the same conductivity or Seebeck coefficient.", "The values without an axis are for grains of all orientations side by side.", "While one sign of carrier conducts, the coefficient depends on how the relaxation time changes with energy, and not on its length. The second set of values has scattering in proportion to the density of states, which in doped crystals missed measurements by more, nearly always falling short, and sometimes had the wrong sign.", "The highest power factor is sought among the dopings of 10¹⁷ to 10²¹ per cm³ that give the coefficient the carriers' own sign, and leave the Fermi level within 0.5 eV of the gap.", "Doping only moves the Fermi level in the static crystal's bands, which is crude at 10²¹ per cm³. Phonon drag and polarons are left out, and whether the crystal can be so doped or so heated isn't calculated.", "The remaining notes are on the crystal's structure and ground state.", "A real form can lie above another if it is made at high pressure or temperature. DFT can also misrank two forms, as r²SCAN puts rutile above anatase, and hcp Co above bcc.", "With spin–orbit coupling a gap in r²SCAN is usually too narrow, so it needn't be nearer the real one than the gap without."], "caution": "Some of these results are doubtful; see the notes after them.", "values": {"net_doping_per_cm3": [1e+18, 1e+19, 1e+20, 1e+21], "seebeck_coefficient_microvolt_per_K": {"300 K": [-367, -178, -52, null], "600 K": [-455, -261, -98, null], "900 K": [-509, -313, -137, null]}, "seebeck_coefficient_with_scattering_by_density_of_states_microvolt_per_K": {"300 K": [-324, -139, -29, null], "600 K": [-406, -213, -60, null], "900 K": [-455, -260, -87, null]}, "seebeck_coefficient_by_axis_microvolt_per_K": {"a": {"300 K": [-368, -179, -52, null], "600 K": [-456, -262, -98, null], "900 K": [-510, -314, -137, null]}, "c": {"300 K": [-363, -176, -51, null], "600 K": [-453, -259, -98, null], "900 K": [-508, -312, -138, null]}}, "conductivity_over_relaxation_time_1e18_per_ohm_m_s": {"300 K": [0.073, 0.73, 6.8, null], "600 K": [0.071, 0.7, 6.6, null], "900 K": [0.068, 0.67, 6.3, null]}, "conductivity_over_relaxation_time_by_axis_1e18_per_ohm_m_s": {"a": {"300 K": [0.077, 0.78, 7.3, null], "600 K": [0.076, 0.76, 7.1, null], "900 K": [0.073, 0.72, 6.8, null]}, "c": {"300 K": [0.064, 0.63, 5.7, null], "600 K": [0.061, 0.6, 5.5, null], "900 K": [0.058, 0.57, 5.3, null]}}, "fermi_level_above_the_conduction_band_bottom_eV": {"300 K": [-0.05, 0.03, 0.2, null], "600 K": [-0.15, -0.02, 0.19, null], "900 K": [-0.27, -0.08, 0.16, null]}, "conductivity_mass_in_electron_masses": {"300 K": [0.39, 0.39, 0.42, null], "600 K": [0.4, 0.4, 0.43, null], "900 K": [0.42, 0.42, 0.45, null]}, "seebeck_mass_in_electron_masses": {"300 K": [0.37, 0.37, 0.38, null], "600 K": [0.37, 0.37, 0.38, null], "900 K": [0.38, 0.38, 0.39, null]}, "highest_power_factor_over_relaxation_time_1e10_W_per_m_K2_s": {"300 K": 2.4, "600 K": 6.7, "900 K": 12}, "doping_at_that_power_factor_per_cm3": {"300 K": 2e+19, "600 K": 5e+19, "900 K": 1e+20}, "seebeck_coefficient_at_that_power_factor_microvolt_per_K": {"300 K": -135, "600 K": -135, "900 K": -140}, "gap_of_these_bands_eV": 2.49}, "structure": {"cell": {"a": 7.851, "c": 5.637}, "sites": [["Bi", "8e", 0.0271, 0.2586, 0.243], ["O", "4d", 0, 0.5, 0.4018], ["O", "8e", 0.1794, 0.2111, 0.5467]], "relaxed_in": "r²SCAN", "starting_structure": "a measured one from the Crystallography Open Database"}, "ground_state": {"method": "r²SCAN", "program": "dft", "energy_above_hull_meV_per_atom": 8, "magnetic_order": "none"}, "notes_on_the_results": {"notes": ["The bands are r²SCAN's, corrected by a fit to HSE06's own levels at 48 k-points. Near the edges the fit misses a point that is left out of it by about 9 meV, on average.", "The bands have a gap of 2.49 eV, against a gap of 1.93 eV in r²SCAN with spin–orbit coupling.", "Within 0.3 eV of their bottom, the conduction bands have minima at Γ (one valley).", "A null Seebeck coefficient at one doping is where the Fermi level would lie over 0.5 eV beyond the gap, which wasn't calculated.", "The remaining notes are on the crystal's structure and ground state.", "The crystal lies 8 meV per atom above another structure of this formula, a measured one (COD 1526458) in space group P2_1/c.", "Without spin–orbit coupling, a wide gap in r²SCAN of an oxide of Bi is typically within about 10% of the measured edge of absorption."], "on_the_method": {"known_error": "In our only tests with gaps over 1 eV in r²SCAN, on three oxides and TiCoSb, whose gaps reach 2.2 eV, it fell short of all 14 measured coefficients, typically by a third."}}, "run_times": {"this_property": ["r²SCAN+SOC single point with band energies, 5 runs (20 atoms, 24 k-points): from 24 s (bands at 6 k-points) to 85 s (bands at 57 k-points) on 16 vCPUs (AMD EPYC), summing to 3.9 min.", "Gaussian-process model of a hybrid's correction to the bands, 4 runs: 2 s each on 4 vCPUs, summing to 8 s.", "HSE06+SOC single point with band energies, 7 runs (20 atoms, 3×3×3 k-mesh, bands at 6 k-points, light settings): 3.2 to 3.5 min each on 32 vCPUs (AMD EPYC), summing to 24 min.", "BoltzTraP2, band interpolation and Boltzmann transport (20 atoms, 24 bands, 92 irreducible k-points): 5 s on 4 vCPUs (Intel Xeon).", "BoltzTraP2, band interpolation and search for valleys (20 atoms, 24 bands, 92 irreducible k-points): 2 s on 4 vCPUs (Intel Xeon).", "Together these used 14 vCPU-hours."]}}